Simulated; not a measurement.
{"formula": "LaNiSn2", "space_group": "Cmcm", "property": "surface energy and work function", "of": {"face": "(0 1 0)", "termination": "Sn, with La at 1.15 Å beneath it as cut"}, "method": {"name": "r²SCAN on a slab", "program": "dft", "known_error": "In our r²SCAN tests, work functions were 0.2 eV too low on average and up to 0.7 (37 faces of 16 crystals), and five elements' mean surface energies within 21% of measurement; compounds' are untested."}, "notes": ["The surface stress is rough: in our test on one face of a metal, it went from 0.8 to 1.9 N/m with the mesh and the thickness.", "The cut breaks 19.4 La–Sn (3.65 Å) and 9.7 Sn–Sn (2.85 Å) bonds per nm², for the two new faces together.", "The slab is bare and stoichiometric. A learned potential (PET-OMat) chose its cut and starting positions, from which r²SCAN relaxed it. A reconstruction may have been missed, and no other thickness was tried.", "The values leave out spin–orbit coupling."], "structure": {"cell": {"a": 4.529, "b": 18.294, "c": 4.548}, "sites": [["La", "4c", 0, 0.1097, 0.25], ["Ni", "4c", 0, 0.3173, 0.25], ["Sn", "4c", 0, 0.453, 0.25], ["Sn", "4c", 0, 0.7496, 0.25]], "relaxed_in": "r²SCAN", "starting_structure": "a calculated one from the Materials Project", "slab": {"atoms": 16, "thickness_A": 18.3, "surface_cell": {"a": 4.53, "b": 4.55, "gamma": 90.0}}}, "values": {"surface_energy_J_per_m2": 1.12, "work_function_eV": 4.5, "tensile_surface_stress_averaged_over_directions_N_per_m": 0.5, "outer_atoms_move_out_from_slab_middle_A": {"Sn": -0.08}}, "ground_state": {"method": "r²SCAN", "program": "dft", "energy_above_hull_meV_per_atom": 0, "magnetic_order": "none"}, "run_times": {"this_property": ["The learned potential PET-OMat, first guess at the structure, which DFT may not use (8 atoms): 9 s on 4 vCPUs (Intel Xeon).", "The learned potential PET-OMat, screening and relaxations of candidate slabs, 3 runs (at most 112 atoms): from 28 s (1 face) to 2.5 min (13 faces) on 16 vCPUs (Intel Xeon), summing to 3.6 min.", "r²SCAN relaxation in a fixed cell, 3 runs (cell with vacuum): from 28 s (16 atoms, 64 k-points, 5 steps) to 72 s (32 atoms, 24 k-points, 5 steps) on 16 vCPUs (AMD EPYC), summing to 2.8 min.", "r²SCAN single point, 6 runs: from 25 s (8 atoms, 1,080 k-points) to 89 s (32 atoms, 54 k-points, cell with vacuum) on 16 vCPUs (AMD EPYC), summing to 4.8 min.", "Together these used 3.0 vCPU-hours.", "These runs were for 3 cuts of its faces together."]}}